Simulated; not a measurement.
{"formula": "ZnSe", "space_group": "F-43m", "property": "relaxed structure and ground state", "method": {"name": "r²SCAN+D3", "program": "dft", "in_general": "The crystal is relaxed with density functional theory in a plane-wave PAW code, using r²SCAN+D3, with spin. That is r²SCAN, a meta-GGA functional, with the D3(BJ) correction for dispersion forces. DFT starts from a learned potential's guess (PET-MAD or PET-OMat) where that lies near the starting structure, and from the starting structure too where the guess goes far. A few collinear magnetic orders are tried wherever a moment survives, and the relaxation keeps the starting symmetry unless such an order lowers it. All this is at 0 K, for perfectly ordered crystals, without zero-point energy, spin–orbit coupling or a Hubbard U. D3 adds an attraction between pairs of atoms, whose strength goes by their elements and their numbers of neighbours. It is used with Becke–Johnson damping and without its three-body term. D4 has one, but its pair terms differ too, since they depend on charges and have other fitted numbers. In the binding between layers, chains or molecules, that difference outweighed the triples in about half of 38 crystals that we compared. For some elements the pairs' strength can change abruptly with the number of neighbours, which put steps of up to 75 meV per atom in the energies of their measured crystals as we scaled the cells. Such steps turned up with Cr, Mn, Fe, Co, Ni, Ge, Mo, Tc, Ru, Pd, In, Sn, W, Re, Tl and Pb, though seldom with some of them."}, "structure": {"cell": {"a": 5.635}, "sites": [["Zn", "4a", 0, 0, 0], ["Se", "4c", 0.25, 0.25, 0.25]], "relaxed_in": "r²SCAN+D3", "starting_structure": "a measured one from the Crystallography Open Database", "before_relaxation": {"space_group": "F-43m", "cell": {"a": 5.668}, "sites": [["Zn", "4a", 0, 0, 0], ["Se", "4c", 0.25, 0.25, 0.25]]}}, "values": {"volume_Å3_per_atom": 22.37, "density_g_per_cm3": 5.36, "formation_energy_eV_per_atom": -0.829, "band_gap_eV": 1.94, "least_direct_gap_eV": 1.94, "magnetic_order": "none"}, "measured": ["Measured at an unlisted temperature: a = 5.668 Å (Wyckoff, Crystal Structures, volume 1, 1963; COD 9008857). The relaxed volume is 1.7% smaller."], "notes_on_the_results": {"notes": ["Relaxed ZnSe: space group F-43m, 2 atoms in the primitive cell, 22.37 Å³ per atom, 5.36 g/cm³", "Neighbours: Zn has 4 Se at 2.44 Å [ZnSe₄ tetrahedron]. Se has 4 Zn at 2.44 Å. The shortest Zn–Zn distance is 3.98 Å.", "Formation energy: −0.829 eV per atom, from hcp Zn (space group P6_3/mmc) and trigonal Se (space group P3_121).", "Magnetism: no moments survive from a start with parallel spins.", "Band gap (r²SCAN+D3): 1.94 eV, direct, at Γ."]}, "run_times": {"this_calculation": ["r²SCAN+D3 single point, 2 runs (2 atoms): 2 s (6×6×6 k-mesh, spin-polarised) and 2 s (1,024 k-points) on 4 vCPUs (Intel Xeon).", "r²SCAN+D3 relaxation (2 atoms, 6×6×6 k-mesh, 4 steps): 3 s on 4 vCPUs (Intel Xeon).", "r²SCAN+D3 single point with band energies, 2 runs (2 atoms, 6×6×6 k-mesh): 1 s (bands at 2 k-points) and 3 s (bands at 68 k-points) on 4 vCPUs (Intel Xeon).", "s-dftd3, D3 dispersion energies at several volumes (2 atoms): 2 s on 4 vCPUs (AMD EPYC).", "Together these used 52 vCPU-seconds."]}}